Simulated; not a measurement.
{"formula": "Tl4SiS4", "space_group": "Cc", "property": "point defect", "of": {"defect": "Br on S's site", "site": ["S", "4a", 0.3523, 0.3484, 0.6271]}, "method": {"name": "DD-RSH-CAM supercell at one k-point, with the atoms held where r²SCAN+rVV10 left them after a search in PBEsol, and corrected for its size", "program": "VASP 6.6.1, with our DFT code for the band gap and the permittivities, and pydefect 0.10.1 for the correction", "known_error": "Seventeen donors' levels were 0.19 eV from measured ones on average, but the six deeper than 0.1 eV were 0.4 off and the worst 1.7."}, "notes": ["Charges from +3 to −1 were calculated, in a supercell of 54 atoms whose images lie 11.2 Å apart. There, at one mean-value k-point, away from Γ, VASP relaxed 18 defect structures with PBEsol, and then, with r²SCAN+rVV10, the best at each charge that the defect held. A relaxation stops, often at its first step in the second functional, once it is predicted to gain under 4 meV more in the first or 8 meV in the second, and that gain is counted. One that runs out of steps may have up to 50 meV left. The size correction (after Kumagai and Oba) uses a static permittivity of 20 to 35 by axis. Of three sites it is on the one that is lowest at a charge of +1, by 0.04 and 0.09 eV in PBEsol. Its other charges were started only there, and on another site its levels may differ. Of the four sites that S has, only three were calculated.", "VASP then ran DD-RSH-CAM on four of the defect's structures and on the perfect cell, with the atoms held. Those are the states that were stable in r²SCAN or might become so, and the hybrid hasn't tested any other charge. The valence-band top is the perfect cell's highest level, moved by r²SCAN's step from its k-point to the true top, and the gap of 2.7 eV is DD-RSH-CAM's by our DFT code. These values leave out spin–orbit coupling, which narrows the ground state's gap by 0.27 eV. DD-RSH-CAM's share of exact exchange falls from 100% at short range to 14% at long range, which is the inverse of the crystal's electronic permittivity, and is half way between at 0.4 Å.", "Only the nearest neighbours are listed, so longer bonds may be left out.", "The remaining notes are on the crystal's structure and ground state.", "The gap in r²SCAN+rVV10 is typically 20 to 30% too narrow, by our tests.", "With spin–orbit coupling a gap in r²SCAN+rVV10 is usually too narrow, so it needn't be nearer the real one than the gap without."], "structure": {"cell": {"a": 12.526, "b": 11.184, "c": 7.513, "beta": 112.79}, "sites": [["Tl", "4a", 0, -0.0022, 0], ["Tl", "4a", 0.0902, 0.2909, 0.4738], ["Tl", "4a", 0.1625, 0.374, 0.9953], ["Tl", "4a", 0.2967, 0.1133, 0.9042], ["Si", "4a", 0.3731, 0.2102, 0.4487], ["S", "4a", 0.2066, 0.1475, 0.2644], ["S", "4a", 0.3523, 0.3484, 0.6271], ["S", "4a", 0.456, 0.2779, 0.2709], ["S", "4a", 0.4693, 0.0641, 0.6211]], "relaxed_in": "r²SCAN+rVV10", "starting_structure": "a calculated one from the Materials Project"}, "values": {"host_band_gap_eV": 2.67, "stable_charges": [1, -1], "transition_levels": [{"charges": "+1/-1", "above_valence_band_eV": 2.03, "below_conduction_band_eV": 0.64}]}, "ground_state": {"method": "r²SCAN+rVV10", "program": "our DFT code", "energy_above_hull_meV_per_atom": 0, "magnetic_order": "none"}, "notes_on_the_results": {"notes": ["As the Fermi level rises through the gap, the defect's charge goes from +1 to −1. (+1/−1) lies 2.03 eV above the valence-band top and 0.64 eV below the conduction-band bottom. It takes more than one electron at once (negative U), and there the charge 0 lies 0.44 eV higher.", "Counting from the valence-band top, the study from r²SCAN+rVV10's energies, in HSE06's gap of 2.4 eV, has (+1/−1) at 1.81 eV. That puts (+1/−1) 0.63 eV below HSE06's conduction-band bottom.", "At a charge of +1, it has 1 Si at 2.40 Å, where S had 1 Si at 2.13 Å. At a charge of −1, it has 6 Tl at 3.04 to 3.52 Å, where S had 1 Si at 2.13 Å and 4 Tl at 2.94 to 3.59 Å (of which 1 Si is now 3.86 Å away), and lies 1.7 Å off the site."]}, "run_times": {"this_property": ["Our DFT code, r²SCAN DFPT permittivity and Born charges with their ground state (18 atoms, 36 k-points, further k-points of its own for the field's response): 52 s on 16 vCPUs (AMD EPYC).", "Our DFT code, RPA@r²SCAN dielectric matrix at one q-point with its ground state (18 atoms, 1 k-point, 2,024 empty bands, 150 eV screening cutoff): 66 s on 16 vCPUs (Intel Xeon).", "Our DFT code, DD-RSH-CAM single point (18 atoms, 3×3×3 k-mesh): 4.0 min on 16 vCPUs (Intel Xeon).", "Our DFT code, DD-RSH-CAM's screened stand-in single point with band energies (18 atoms, 3×3×3 k-mesh, bands at 3 k-points): 10 min on 16 vCPUs (Intel Xeon).", "Our DFT code, r²SCAN single point (18 atoms, 24 k-points): 22 s on 4 vCPUs (AMD EPYC).", "Our DFT code, r²SCAN single point (18 atoms, 80 k-points): 15 s on 16 vCPUs (AMD EPYC).", "Our DFT code, r²SCAN single point with band energies, 3 runs (18 atoms, 24 k-points): from 13 s (bands at 27 k-points) to 25 s (bands at 68 k-points) on 16 vCPUs (AMD EPYC), summing to 58 s.", "Our DFT code, HSE06 single point with band energies (18 atoms, 3×3×3 k-mesh, bands at 3 k-points): 2.0 min on 16 vCPUs (AMD EPYC).", "Our DFT code, r²SCAN single point with band energies (18 atoms, 36 k-points, bands at 4 k-points): 28 s on 4 vCPUs (Intel Xeon).", "Our DFT code, r²SCAN DFPT Γ-point phonons, permittivity and Born charges with their ground state (18 atoms, 36 k-points, further k-points of its own for the field's response): 93 s on 16 vCPUs (Intel Xeon).", "Our DFT code, r²SCAN DFPT Γ-point phonons with their ground state (18 atoms, 120 k-points): 92 s on 16 vCPUs (AMD EPYC).", "pydefect, finite-size charge corrections, 22 runs: 2 to 4 s each on 4 vCPUs, summing to 50 s.", "Its runs, timed or not, include those on the perfect crystal, and the semilocal search for the defect's structures."]}}